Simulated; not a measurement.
{"formula": "Hg3UTe2Cl6", "space_group": "P2_1/c", "property": "Bader charges", "method": {"name": "r²SCAN+rVV10, with Bader's analysis of the density", "program": "our DFT code", "known_error": "In our tests on over 100 crystals, our DFT code's and VASP's mean charges of an element differed by 0.01 e in the median, and by about 0.3 e at most, in perchlorates, where our DFT code's match a calculation with all the electrons."}, "notes": ["A Bader charge is not an oxidation state: in a salt it's usually smaller, and in an alloy it also counts how the atoms share the space.", "Our own script averages the atoms' charges, and gives any maximum of the density on a bond between two like atoms of a non-metal or metalloid to those atoms.", "The values leave out spin–orbit coupling.", "The remaining notes are on the crystal's structure and ground state.", "A partly filled 5f shell has several states in r²SCAN, and a calculation can end in one that is up to 0.1 eV per atom above the lowest, with another gap and another ranking of the magnetic orders.", "The ground state's moments on uranium are the spins alone, without the orbital moments that spin–orbit coupling brings. The real moments on uranium, and their order, may be quite different, or they may vanish.", "r²SCAN puts the filled 5f levels of uranium too high and the empty ones too low, so the real gap may be much wider than r²SCAN's, as it was by 1.5 to 2 eV in our tests of three dioxides.", "r²SCAN+rVV10 can choose the wrong magnetic order, or give one to a crystal that really has none."], "caution": "The crystal's structure or ground state is in some doubt; see the notes after the results.", "structure": {"cell": {"a": 6.801, "b": 7.885, "c": 13.645, "beta": 91.83}, "sites": [["Hg", "2a", 0, 0, 0], ["Hg", "4e", 0.0006, 0.2046, 0.2629], ["U", "2d", 0.5, 0, 0.5], ["Te", "4e", 0.2083, 0.5328, 0.6701], ["Cl", "4e", 0.1778, 0.658, 0.9404], ["Cl", "4e", 0.334, 0.0535, 0.6683], ["Cl", "4e", 0.3445, 0.2199, 0.927]], "relaxed_in": "r²SCAN+rVV10", "starting_structure": "a calculated one from the Materials Project"}, "values": {"mean_charges_e": {"Hg": 0.38, "U": 2.4, "Te": 0.21, "Cl": -0.66}, "mean_basin_volumes_Å3": {"Hg": 26.6, "U": 18.9, "Te": 35.4, "Cl": 31.8}}, "ground_state": {"method": "r²SCAN+rVV10", "program": "our DFT code", "energy_above_hull_meV_per_atom": 0, "magnetic_order": "ferromagnetic", "kind_of_order_is_decided_in_this_method": false}, "notes_on_the_results": {"notes": ["The remaining notes are on the crystal's structure and ground state.", "The magnetic order is undecided, since the lowest states are too close to rank with confidence.", "The gap depends on the order: in r²SCAN+rVV10 and on the same k-points, another state, with opposed spins and no net moment, has a gap that is 0.06 eV wider."]}, "run_times": {"this_property": ["Our DFT code, r²SCAN+rVV10 single point with Bader charges (24 atoms, 48 k-points, spin-polarised): 2.5 min on 16 vCPUs (AMD EPYC)."]}}